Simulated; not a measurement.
{"formula": "Sc4PTeSe2", "space_group": "P2/m", "property": "electric field gradients and quadrupole couplings", "method": {"name": "r²SCAN", "program": "dft", "known_error": "In our tests on 74 crystals, 83 quadrupole couplings of various elements lay typically 10% from the measured ones, and within 25% four times in five, though small ones can be far off."}, "notes": ["The gradients are for atoms at rest. Vzz is the tensor's principal value of largest size. A coupling is the size of eQVzz/h, for the isotope's tabulated quadrupole moment Q (Stone, IAEA, INDC(NDS)-0833, 2021). A site's number counts its element's sites in the structure's order.", "Spin–orbit coupling is left out, which can move the gradients at and beside Te. In our tests it moved some heavy elements' by next to nothing, and Bi's in Bi₂Se₃ by over half."], "caution": "Some of these results are doubtful; see the notes after them.", "values": {"sites": {"Sc1": {"Vzz_1e21_V_per_m2": -0.52, "asymmetry": 0.17, "Vzz_axis": "towards a neighbouring P", "isotope": "45Sc", "quadrupole_coupling_size_MHz": 2.75, "highest_NQR_line_MHz": 0.587}, "Sc2": {"Vzz_1e21_V_per_m2": 0.51, "asymmetry": 0.68, "Vzz_axis": "along its bonds to Se and Te", "isotope": "45Sc", "quadrupole_coupling_size_MHz": 2.72, "highest_NQR_line_MHz": 0.554}, "P": {"Vzz_1e21_V_per_m2": -0.33, "asymmetry": 0.31}, "Te": {"Vzz_1e21_V_per_m2": 4.04, "asymmetry": 0.51}, "Se1": {"Vzz_1e21_V_per_m2": -1.08, "asymmetry": 0.38}, "Se2": {"Vzz_1e21_V_per_m2": 3.48, "asymmetry": 0.18}}}, "structure": {"cell": {"a": 6.743, "b": 3.889, "c": 6.884, "beta": 109.25}, "sites": [["Sc", "2m", 0.2536, 0, 0.7856], ["Sc", "2n", 0.2349, 0.5, 0.2189], ["P", "1a", 0, 0, 0], ["Te", "1f", 0, 0.5, 0.5], ["Se", "1e", 0.5, 0.5, 0], ["Se", "1g", 0.5, 0, 0.5]], "relaxed_in": "r²SCAN", "starting_structure": "a calculated one from the Alexandria database"}, "ground_state": {"method": "r²SCAN", "program": "dft", "energy_above_hull_meV_per_atom": 60, "magnetic_order": "none"}, "notes_on_the_results": {"notes": ["At P, Te, Se1 and Se2, a coarser mesh of k-points may change the gradient by up to a quarter, or by 0.04 × 10²¹ V/m² where it is small."]}, "run_times": {"this_property": ["r²SCAN single point with electric field gradients, 2 runs (8 atoms): 16 s (1,024 k-points) and 32 s (2,448 k-points) on 16 vCPUs (AMD EPYC)."]}}